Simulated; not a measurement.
{"title": "HF turning OH into H₂O, with NH₃ as the proton's relay, on hydroxylated β-Ga₂O₃(010), with 5.8 terminal OH and 5.8 bridging OH per nm²", "sort": "an anion's removal by an acid", "process": "chemical etching, by neutral molecules or atoms in a vacuum, with no ions, light or solvent", "equation": "*Ga + *OH + HF(g) + NH₃(g) → *Ga–F + H₂O(g) + NH₃(g)", "notation": "A star marks an atom that is bound to the rest of the solid, a dot a dangling bond, and (g) one molecule or atom in the gas.", "surface": "hydroxylated β-Ga₂O₃(010), with 5.8 terminal OH and 5.8 bridging OH per nm².", "molecules": ["HF, hydrogen fluoride", "NH₃, ammonia"], "series": [{"series": "A molecule parts over two of the surface's atoms (the etchant: HF; the surface: hydroxylated β-Ga₂O₃(010), with 5.8 terminal OH and 5.8 bridging OH per nm²; the atoms to which its halves are drawn: Ga and OH)", "what_changes": "the proton's relay", "here": "NH₃"}, {"series": "A molecule parts over two of the surface's atoms (the etchant: HF; the proton's relay: NH₃; the atoms to which its halves are drawn: a cation and OH)", "what_changes": "the surface and its site", "here": "hydroxylated β-Ga₂O₃(010), with 5.8 terminal OH and 5.8 bridging OH per nm²; Ga and OH"}], "method": {"slab": "The slab was cut from the bulk crystal, with 6 planes, of which the lowest 2 are held. Water was split on it, at places that were sought with the learned potential PET-MAD and ranked in r²SCAN+rVV10. Its back has the same ending, which is held too. For this record DFT relaxed all but the 64 held atoms of the slab's 168 (Ga₄₈H₃₂O₈₈), in a periodic cell of 11.59 by 12.21 Å at 104° (1.37 nm²) that is 27.5 Å high. The cell's sides and the held atoms' places were set beforehand, with our DFT code, another plane-wave PAW code.", "dft": "Plane-wave PAW DFT in VASP 6.6.1, with a cutoff of 500 eV, the Γ point alone, Gaussian smearing of 0.01 eV and a dipole correction. Each gas is one molecule in a box, at the same cutoff. The PAW datasets are VASP's F_GW_new, Ga_d, H_GW, N_GW_new and O_GW_new, whose projectors are applied in real space on slabs. Structures were converged on r²SCAN+rVV10's own forces, to 0.03 eV/Å unless a doubt says otherwise, by our optimiser, in which a learned potential only chooses the next point. Each energy is then a single point from a fresh start, with its total moment held at a whole number. Where a closed shell on a slab had orbitals that polarise easily, or a narrow gap, a start with opposed moments was tried too, and a triplet if that won, if the gap was narrow or, in r²SCAN+rVV10, if one atom had filled and empty levels close together. A molecule with a small gap was tried at other total moments. Other methods began from r²SCAN+rVV10's moments, and on a slab kept an open shell's total. The lowest state is given, and that search can miss a lower one. The values in HSE06-D3(BJ), rev-vdW-DF2 and RPBE are such single points on r²SCAN+rVV10's structures, and not those methods' own minima or saddles. RPBE has no dispersion term, so can put a state that dispersion binds, as it does a large adsorbed molecule, far too high. Short launches in RPBE start each run, seed its spins, and print the charges of r²SCAN+rVV10's orbitals, which they then hold still. Their energies and forces, of which VASP can warn, aren't used. HSE06's exact exchange is on VASP's coarser grid (PRECFOCK = Fast), which by an estimate puts about 1% of such cases off by 0.02 to 0.05 eV, or over 10% of a small value.", "search": "Paths were searched with the potential PET-MAD (PET-MAD-S 1.6, learned from r²SCAN without spin), with D3(BJ) added. From 16 choices of reacting atoms it relaxed 251 poses with the bonds half made, tried to climb from 35 of them to saddles, and drove the bonds from 16 other starts, and found 15 paths, repeats included. The choices were of these sorts: over two bonded atoms; over two atoms that aren't bonded. 4 of the lowest paths were then tried in DFT. The record gives one that runs downhill from the gas if there is one, and otherwise the lowest, preferring those without side reactions. A lower path, or another reaction altogether, may exist. Any barrier between the gas and the path's start wasn't searched for in DFT. Beside those counts, a second search from 40 new starts, with another learned potential, offered DFT two further paths. The lowest product was also sought by a second search, from new starts.", "zero_point_terms": "They are harmonic, from the vibrations of 14 atoms at and around the reacting bonds, with all the others held. DFT's are from central differences of 0.03 Å, which soften the turning of an X–H, so that a free H₂'s or HF's reads up to about 200i cm⁻¹. "}, "known_errors": ["This sort of step hasn't been checked against measurements. Where 17 saddles from the same search were set against experiments, mostly for small molecules on silicon and metals, r²SCAN+rVV10's energy from the gas was off by 0.38 eV on average (70% of their mean size), and too low in 16. These checks, and any counts of repeated searches, are from calculations in our DFT code, another code. The quickest 26 of 28 steps that were searched afresh in both codes had the same sort of outcome, though in one a search found only a part of the path. Their r²SCAN+rVV10 barriers and other energies differed by a mean 0.018 eV (under 2%), and by at most 0.05 eV but for two reaction energies (0.13 and 0.28 eV), whose searches probably found different products. The other 2 weren't compared.", "In a random 44 steps with a whole barrier, a harder search from another seed moved that by a mean 0.04 eV (3%), and lowered no highest saddle by over 0.05 eV, but in two it found only a barrier 0.3 or 0.5 eV (5 or 48%) higher. Of eight with a partial or stray path, it lowered one by 1.05 eV (75% of those barriers' mean). Of 11 with no barrier, it gave a saddle in one. ", "Energies are electronic ones, extrapolated to no smearing, with no zero-point, thermal or entropy terms and no spin–orbit coupling. They hold for this slab and coverage, and the slab's size wasn't varied for this case."], "doubts": ["Some of these results are doubtful; see the notes after them."], "reacting_bonds": {"mechanism_searched": "The molecule's F goes to Ga. Its H goes to OH, which leaves as H₂O. The proton goes by way of NH₃, which takes it and gives up one of its own.", "site_and_mechanism": "over two bonded atoms", "bonds_to_form": ["Ga125–F169", "N171–H170", "O153–H172"], "bonds_to_break": ["F169–H170", "N171–H172"], "bonds_free_to_break_or_stay": ["O153–Ga125"]}, "outcome": "No saddle was found. The path rose to a shallow minimum 0.11 eV above its start. So as far as it was followed, the step needs only the rise to the products apart. The rest of the way to the gas wasn't calculated.", "values": [{"quantity": "rise with no saddle", "definition": "The energy of the products apart less that of the path's start. r²SCAN+rVV10 found no saddle on the way. The other methods didn't test for one. In r²SCAN+rVV10 its surface after the step lies 0.51 eV above the lowest product found, so a better way to the gas may need up to that much less.", "eV": {"r²SCAN+rVV10": 2.41, "HSE06-D3(BJ)": 2.1, "rev-vdW-DF2": 2.14, "RPBE": 1.0}, "agreement": "The slab's 3 methods with dispersion span 0.31 eV, or 13% of r²SCAN+rVV10's value.", "zero_point_term_to_add_eV": {"r²SCAN+rVV10": -0.27}}, {"quantity": "largest rise", "definition": "Each method's own largest rise from one state to a later one, between the reactants and the products, among the states that it calculated. In r²SCAN+rVV10 it's from the path's start to the products apart. In r²SCAN+rVV10 its surface after the step lies 0.51 eV above the lowest product found, so a better way to the gas may need up to that much less.", "eV": {"r²SCAN+rVV10": 2.41, "HSE06-D3(BJ)": 2.1, "rev-vdW-DF2": 2.14, "RPBE": 1.03}, "agreement": "The slab's 3 methods with dispersion span 0.31 eV, or 13% of r²SCAN+rVV10's value.", "zero_point_term_to_add_eV": {"r²SCAN+rVV10": -0.27}}, {"quantity": "reaction energy", "definition": "The energy of the products apart less that of the reactants apart. It's negative where the step releases energy. The surface after was relaxed from this path's end, and may not be in its lowest form.", "eV": {"r²SCAN+rVV10": 0.09, "HSE06-D3(BJ)": 0.12, "rev-vdW-DF2": 0.13, "RPBE": -0.03}, "agreement": "The slab's 3 methods with dispersion agree on the sign, and span 0.04 eV.", "zero_point_term_to_add_eV": {"r²SCAN+rVV10": 0.01}}, {"quantity": "reaction energy to the lowest product found", "definition": "The same equation's energy, to the lowest product of a separate search over sites and conformers, which a learned potential proposed and DFT relaxed. No path to that product was calculated. This case's series take this value. Its route or site: over two bonded atoms. In it Ga125 is bonded to F169, O105, O132, O137 and O113; F169 is bonded to Ga125.", "eV": {"r²SCAN+rVV10": -0.42, "HSE06-D3(BJ)": -0.38, "rev-vdW-DF2": -0.38, "RPBE": -0.51}, "agreement": "The slab's 3 methods with dispersion agree on the sign, and span 0.04 eV, or 10% of r²SCAN+rVV10's value. RPBE, without dispersion, has the same sign as r²SCAN+rVV10."}, {"quantity": "reaction energy before anything leaves", "definition": "The energy of the path's end less that of the reactants apart.", "eV": {"r²SCAN+rVV10": -2.22, "HSE06-D3(BJ)": -1.91, "rev-vdW-DF2": -1.92, "RPBE": -1.06}, "agreement": "The slab's 3 methods with dispersion agree on the sign, and span 0.31 eV, or 14% of r²SCAN+rVV10's value. RPBE, without dispersion, has the same sign as r²SCAN+rVV10.", "zero_point_term_to_add_eV": {"r²SCAN+rVV10": 0.18}}, {"quantity": "desorption energy of what leaves", "definition": "The energy of the products apart less that of the path's end. It includes the surface's relaxation afterwards, and no barrier to it was searched for. In r²SCAN+rVV10 its surface after the step lies 0.51 eV above the lowest product found, so a better way to the gas may need up to that much less.", "eV": {"r²SCAN+rVV10": 2.31, "HSE06-D3(BJ)": 2.03, "rev-vdW-DF2": 2.05, "RPBE": 1.03}, "agreement": "The slab's 3 methods with dispersion agree on the sign, and span 0.28 eV, or 12% of r²SCAN+rVV10's value. RPBE, without dispersion, has the same sign as r²SCAN+rVV10.", "zero_point_term_to_add_eV": {"r²SCAN+rVV10": -0.18}}], "states": {"about": "All of these are r²SCAN+rVV10's, unless a key names another method. An atom's number is its place in the cell, and a bonded neighbour is any atom within about 1.3 times the sum of the covalent radii, which at a saddle can be a mere contact. Energies count from the surface before the step, with any arriving gas far away. Stiff vibrations are the harmonic ones above 1300 cm⁻¹, of the atoms around the reacting bonds alone. A slab's gap and edges are those of the whole thin slab at its k-points, surface states and underside included, so they aren't the material's own. Where a molecule has no bound empty level, its LUMO is a state of its box. The dipole is the whole cell's, and is positive where its positive end is on top. Bader's charges are from VASP's smooth valence density, in basins that critic2 found, and in tests lay up to 0.23 e from those of our DFT code (about 6% of Si's, and 10% of H's). ", "in_order": [{"state": "the surface before the step", "is": "a minimum", "lengths_Å": {"O153–Ga125": 1.9}, "stiff_vibrations_per_cm": [2921, 3826], "bonded_neighbours_Å": {"Ga125": "O105 1.87, O132 1.89, O153 1.90, O137 1.93, O113 2.07", "O153": "H167 0.96, Ga125 1.90"}, "bader_charges_e": {"Ga125": 1.95, "O153": -1.32}, "gap_eV": {"r²SCAN+rVV10": 3.4, "HSE06-D3(BJ)": 4.62}, "band_edges_from_the_vacuum_eV": {"r²SCAN+rVV10": {"highest_filled": -6.92, "lowest_empty": -3.52}, "HSE06-D3(BJ)": {"highest_filled": -7.8, "lowest_empty": -3.18}}, "dipole_e_Å": -0.06}, {"state": "the first arriving gas", "is": "a molecule of HF", "lengths_Å": {"F169–H170": 0.92}, "stiff_vibrations_per_cm": [4055], "bonded_neighbours_Å": {"F169": "H170 0.92", "H170": "F169 0.92"}, "bader_charges_e": {"F169": -0.77, "H170": 0.77}, "homo_lumo_gap_eV": {"r²SCAN+rVV10": 9.72, "HSE06-D3(BJ)": 10.73}}, {"state": "the second arriving gas", "is": "a molecule of NH₃", "lengths_Å": {"N171–H172": 1.01}, "stiff_vibrations_per_cm": [1663, 1665, 3449, 3570, 3574], "bonded_neighbours_Å": {"N171": "H173 1.01, H172 1.01, H174 1.01", "H172": "N171 1.01"}, "bader_charges_e": {"N171": -1.23, "H172": 0.41}, "homo_lumo_gap_eV": {"r²SCAN+rVV10": 6.21, "HSE06-D3(BJ)": 6.75}}, {"state": "the path's start", "is": "a minimum", "energy_eV": -2.32, "lengths_Å": {"Ga125–F169": 1.97, "N171–H170": 1.04, "O153–H172": 1.8, "F169–H170": 1.67, "N171–H172": 1.05, "O153–Ga125": 1.91}, "bonded_neighbours_Å": {"Ga125": "O153 1.91, O132 1.95, O105 1.97, O137 1.98, O113 2.09, F169 1.97", "O153": "H167 0.97, Ga125 1.91", "F169": "Ga125 1.97", "H170": "N171 1.04", "N171": "H173 1.01, H170 1.04, H174 1.04, H172 1.05", "H172": "N171 1.05"}, "bader_charges_e": {"Ga125": 2.02, "O153": -1.31, "F169": -0.8, "H170": 0.57, "N171": -1.38, "H172": 0.57, "sum over the atoms from the gas": 0.04}, "gap_eV": {"r²SCAN+rVV10": 3.44, "HSE06-D3(BJ)": 4.66}, "dipole_e_Å": 0.27}, {"state": "the path's end", "is": "a minimum", "energy_eV": -2.22, "lengths_Å": {"Ga125–F169": 1.91, "N171–H170": 1.02, "O153–H172": 1.12, "F169–H170": 2.13, "N171–H172": 1.43, "O153–Ga125": 2.01}, "bonded_neighbours_Å": {"Ga125": "F169 1.91, O132 1.93, O105 1.96, O137 1.97, O153 2.01, O113 2.04", "O153": "H167 0.98, H172 1.12, Ga125 2.01", "F169": "Ga125 1.91", "H170": "N171 1.02", "N171": "H173 1.01, H170 1.02, H174 1.02", "H172": "O153 1.12"}, "bader_charges_e": {"Ga125": 2.03, "O153": -1.32, "F169": -0.79, "H170": 0.49, "N171": -1.29, "H172": 0.62}, "gap_eV": {"r²SCAN+rVV10": 3.41, "HSE06-D3(BJ)": 4.64}, "dipole_e_Å": 0.15}, {"state": "the surface after the step", "is": "a minimum", "lengths_Å": {"Ga125–F169": 1.86}, "stiff_vibrations_per_cm": [2919], "bonded_neighbours_Å": {"Ga125": "F169 1.86, O132 1.89, O113 1.93, O137 1.94, O105 1.94", "F169": "Ga125 1.86"}, "bader_charges_e": {"Ga125": 1.99, "F169": -0.77}, "gap_eV": {"r²SCAN+rVV10": 3.33, "HSE06-D3(BJ)": 4.56}, "band_edges_from_the_vacuum_eV": {"r²SCAN+rVV10": {"highest_filled": -7.23, "lowest_empty": -3.91}, "HSE06-D3(BJ)": {"highest_filled": -8.12, "lowest_empty": -3.56}}, "dipole_e_Å": -0.36}, {"state": "the first leaving gas", "is": "a molecule of H₂O", "lengths_Å": {"O153–H172": 0.96}, "stiff_vibrations_per_cm": [1636, 3782, 3885], "bonded_neighbours_Å": {"O153": "H167 0.96, H172 0.96", "H172": "O153 0.96"}, "bader_charges_e": {"O153": -1.24, "H172": 0.62}, "homo_lumo_gap_eV": {"r²SCAN+rVV10": 7.2, "HSE06-D3(BJ)": 7.96}}, {"state": "the second leaving gas", "is": "a molecule of NH₃", "lengths_Å": {"N171–H170": 1.01}, "stiff_vibrations_per_cm": [1664, 1666, 3451, 3572, 3576], "bonded_neighbours_Å": {"H170": "N171 1.01", "N171": "H174 1.01, H173 1.01, H170 1.01"}, "bader_charges_e": {"H170": 0.42, "N171": -1.25}, "homo_lumo_gap_eV": {"r²SCAN+rVV10": 6.2, "HSE06-D3(BJ)": 6.75}}]}, "structures": {"about": "Positions in Å of the reacting groups and the atoms that hold them, with the vacuum along +z. The minima and saddles are r²SCAN+rVV10's. The slab is periodic in its plane, so two bonded atoms may be printed a cell apart.", "the path's start": "O105 4.21 4.00 14.14; O113 1.62 3.90 14.15; Ga125 3.02 4.03 15.70; O132 2.82 2.09 15.61; O137 2.88 6.00 15.71; O153 4.30 3.98 17.11; H167 5.05 3.43 16.82; F169 1.45 4.13 16.89; H170 1.77 3.05 18.13; N171 2.48 2.37 18.48; H172 3.37 2.81 18.12; H173 2.48 2.29 19.49; H174 2.29 1.45 18.03", "the path's end": "O105 4.21 4.01 14.15; O113 1.62 3.90 14.13; Ga125 2.96 4.02 15.66; O132 2.83 2.10 15.60; O137 2.91 5.99 15.70; O153 4.38 3.96 17.08; H167 5.08 3.35 16.74; F169 1.51 4.11 16.91; H170 2.14 3.21 18.73; N171 2.99 2.65 18.75; H172 3.87 3.39 17.89; H173 3.28 2.49 19.71; H174 2.75 1.76 18.33"}, "notes_on_the_results": {"doubts": ["The path's start is a minimum at -2.32 eV in r²SCAN+rVV10, in which F169–H170 parted already. No saddle was located for that, and the path covers only the way on from there.", "One of the potential's lowest adsorbed complexes reacted as DFT relaxed it, by this step or another, so there may be a way with no barrier."]}, "run_times": ["search for the step's paths with the learned potential PET-MAD and D3(BJ) (174 atoms): 8,233 s on 16 vCPUs (AMD EPYC).", "starts for a second search with the learned potential PET-MAD and D3(BJ) (174 atoms): 537 s on 8 vCPUs (AMD EPYC).", "searches for saddles and their ends with a learned potential, and not DFT (174 atoms): 165 s on one shared H100.", "single points on a second search's paths with the learned potential PET-MAD and D3(BJ) (174 atoms): 431 s on 4 vCPUs (AMD EPYC).", "r²SCAN+rVV10 relaxation in VASP, with the learned potential PET-MAD choosing the steps, 14 runs (167 to 174 atoms): 1,016 to 2,500 s each on 32 vCPUs (AMD EPYC, Intel Xeon).", "r²SCAN+rVV10 single point in VASP, after a rough start in RPBE, 16 runs (167 to 174 atoms): 598 to 1,173 s each on 32 vCPUs (AMD EPYC, Intel Xeon).", "r²SCAN+rVV10 relaxation of a molecule in VASP, with the learned potential PET-MAD choosing the steps, 5 runs (2 to 4 atoms): 81 to 112 s each on 8 vCPUs (AMD EPYC, Intel Xeon).", "r²SCAN+rVV10 single point of a molecule in VASP, after a rough start in RPBE, 5 runs (2 to 4 atoms): 78 to 102 s each on 8 vCPUs (AMD EPYC).", "r²SCAN+rVV10 search for saddles and their ends in VASP, with the learned potential PET-MAD choosing the steps (174 atoms): 18,473 s on 32 vCPUs (Intel Xeon).", "search for the lowest product with the learned potential PET-MAD and D3(BJ), 2 runs (170 to 174 atoms): 405 to 425 s each on 16 vCPUs (Intel Xeon).", "first guesses at the step's saddles with the learned potential PET-MAD and D3(BJ) (170 atoms): 369 s on 16 vCPUs (Intel Xeon).", "relaxations with a learned potential, and not DFT (167 atoms): 33 s on one shared H100.", "checks of the proposed structures with the learned potential PET-MAD and D3(BJ) (170 atoms): 41 s on 8 vCPUs (Intel Xeon).", "relaxations with the learned potential PET-MAD and D3(BJ) (167 atoms): 142 s on 8 vCPUs (Intel Xeon).", "rev-vdW-DF2 single point in VASP, after a rough start in RPBE, 5 runs (167 to 174 atoms): 511 to 870 s each on 16 vCPUs (AMD EPYC).", "RPBE single point in VASP, after a rough start in RPBE, 5 runs (167 to 174 atoms): 434 to 580 s each on 16 vCPUs (AMD EPYC, Intel Xeon).", "HSE06-D3(BJ) single point in VASP, after a rough start in RPBE, 5 runs (167 to 174 atoms): 1,472 to 2,511 s each on 32 vCPUs (AMD EPYC, Intel Xeon).", "rev-vdW-DF2 single point of a molecule in VASP, after a rough start in RPBE, 4 runs (2 to 4 atoms): 24 to 34 s each on 8 vCPUs (AMD EPYC).", "RPBE single point of a molecule in VASP, after a rough start in RPBE, 4 runs (2 to 4 atoms): 14 to 21 s each on 8 vCPUs (AMD EPYC).", "HSE06-D3(BJ) single point of a molecule in VASP, after a rough start in RPBE, 4 runs (2 to 4 atoms): 22 to 30 s each on 8 vCPUs (AMD EPYC).", "r²SCAN+rVV10 force constants by finite differences in VASP, 4 runs (167 to 174 atoms): 7,772 to 30,679 s each on 32 vCPUs (AMD EPYC).", "r²SCAN+rVV10 force constants by finite differences in VASP, 4 runs (2 to 4 atoms): 263 to 444 s each on 8 vCPUs (AMD EPYC)."]}